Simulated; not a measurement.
{"formula": "Ca3Bi2Sb", "space_group": "P6_3/mcm", "property": "electric field gradients and quadrupole couplings", "method": {"name": "r²SCAN+rVV10", "program": "dft", "known_error": "In our tests on 74 crystals, 83 quadrupole couplings of various elements lay typically 10% from the measured ones, and within 25% four times in five, though small ones can be far off."}, "notes": ["The gradients are for atoms at rest. Vzz is the tensor's principal value of largest size. A coupling is the size of eQVzz/h, for the isotope's tabulated quadrupole moment Q (Stone, IAEA, INDC(NDS)-0833, 2021, and for Bi arXiv:2503.19488). The gradients are calculated with harder PAW data than usual, which can change the gradients at elements other than Bi by about a tenth.", "Spin–orbit coupling is left out, which can move the gradients at and beside Bi and Sb. In our tests it moved some heavy elements' by next to nothing, and Bi's in Bi₂Se₃ by over half."], "caution": "Some of these results are doubtful; see the notes after them.", "values": {"sites": {"Ca": {"Vzz_1e21_V_per_m2": -0.44, "asymmetry": 0.98, "isotope": "43Ca", "quadrupole_coupling_size_MHz": 0.434, "highest_NQR_line_MHz": 0.083}, "Bi": {"Vzz_1e21_V_per_m2": 93.3, "asymmetry": 0.0, "Vzz_axis": "along c (towards a neighbouring Bi)", "isotope": "209Bi", "quadrupole_coupling_size_MHz": 952, "highest_NQR_line_MHz": 159}, "Sb": {"Vzz_1e21_V_per_m2": 49.1, "asymmetry": 0.0, "isotope": "121Sb", "quadrupole_coupling_size_MHz": 645, "highest_NQR_line_MHz": 193}}}, "structure": {"cell": {"a": 8.415, "c": 6.558}, "sites": [["Ca", "6g", 0.3277, 0, 0.25], ["Bi", "4d", "1/3", "2/3", 0], ["Sb", "2b", 0, 0, 0]], "relaxed_in": "r²SCAN+rVV10", "starting_structure": "a calculated one, made by putting other elements into a structure from the Materials Project or the Crystallography Open Database and relaxing it with the learned potential PET-OMat"}, "ground_state": {"method": "r²SCAN+rVV10", "program": "dft", "energy_above_hull_meV_per_atom": 11, "magnetic_order": "none"}, "notes_on_the_results": {"notes": ["At Bi, a coarser mesh of k-points changes the gradient by 7%.", "By Löwdin's projections, Bi's p orbital along the axis of Vzz holds 1.00 electrons, and the two across it 1.47 each on average. These counts move charge from anions to cations, so they compare only between sites with like neighbours, and to about 0.03 electron. In our tests such counts followed large changes of a gradient, but not always those of about 10%.", "At Ca and Sb, a coarser mesh of k-points may change the gradient by up to a quarter, or by 0.04 × 10²¹ V/m² where it is small.", "Where the asymmetry is near 1, Vzz's sign and axis say little."]}, "run_times": {"this_property": ["r²SCAN+rVV10 single point with electric field gradients, 2 runs (12 atoms, 800 eV cutoff): 33 s (288 k-points) and 43 s (640 k-points) on 16 vCPUs (AMD EPYC).", "r²SCAN+rVV10 single point (12 atoms, 288 k-points): 9 s on 16 vCPUs (AMD EPYC).", "Together these used 23 vCPU-minutes."]}}